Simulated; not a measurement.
{"formula": "TlCaMnBr5", "space_group": "C2/c", "property": "band gap", "method": {"name": "HSE06, without phonons or spin–orbit coupling, but for the values that name the coupling", "program": "dft", "known_error": "In our tests on 44 magnetic insulators of 3d metals, HSE06 missed the measured gap, mostly an edge of absorption, by 0.7 eV on average, and was usually too wide."}, "notes": ["HSE06's band edges were sought on its k-mesh, at points where the ground state's bands lie at or near their edges, and where its own levels pointed to a narrower gap. So a place that symmetry doesn't fix is usually taken from those bands, and is only rough.", "Excitations within a partly filled d shell can absorb light far below this gap.", "That is with the moments along c, and is only an estimate, since a magnet's band edges may be other states in the two methods.", "Coordinates of k are in the reciprocal axes of the conventional cell.", "The remaining notes are on the crystal's structure and ground state.", "r²SCAN+U+rVV10 can choose the wrong magnetic order, or give one to a crystal that really has none."], "caution": "The crystal's structure or ground state is in some doubt; see the notes after the results.", "structure": {"cell": {"a": 9.25, "b": 12.476, "c": 10.085, "beta": 111.96}, "sites": [["Tl", "4e", 0, 0.3495, 0.25], ["Ca", "4a", 0, 0, 0], ["Mn", "4e", 0, 0.68, 0.25], ["Br", "4e", 0, 0.0936, 0.25], ["Br", "8f", 0.1282, 0.2079, 0.6187], ["Br", "8f", 0.1804, 0.4324, 0.9531]], "relaxed_in": "r²SCAN+U+rVV10 (U = 1.7 eV on Mn)", "starting_structure": "a calculated one from the Alexandria database"}, "values": {"band_gap_eV": 4.89, "gap_type": "direct", "valence_top_at": "near k = (0.25, 0, −0.29)", "conduction_bottom_at": "near k = (0.25, 0, −0.29)", "least_direct_gap_eV": 4.89, "band_gap_with_spin_orbit_eV": 4.55, "sizes_of_the_largest_moments_within_atomic_spheres_μB": {"Mn": 4.44}}, "ground_state": {"method": "r²SCAN+U+rVV10", "program": "dft", "energy_above_hull_meV_per_atom": 64, "band_gap_eV": 4.26, "band_gap_with_spin_orbit_eV": 3.92, "magnetic_order": "antiferromagnetic", "kind_of_order_is_decided_in_this_method": false}, "notes_on_the_results": {"notes": ["The valence bands are as high at a point near k = (0.51, 0, 0.22), to within 0.01 eV.", "The gap with spin–orbit coupling is HSE06's, less the 0.34 eV that the coupling takes from the gap in r²SCAN+U+rVV10 on this structure.", "The remaining notes are on the crystal's structure and ground state.", "The magnetic order is undecided, since the lowest states are too close to rank with confidence.", "The gap depends on the order: in r²SCAN+U+rVV10 and on the same k-points, another state, with a net moment of 5.0 μB per formula unit, has a gap that is 0.08 eV narrower."]}, "run_times": {"this_property": ["HSE06 single point with band energies (16 atoms, 12 k-points, bands at 7 k-points, spin-polarised): 1.8 min on 16 vCPUs (Intel Xeon)."]}}